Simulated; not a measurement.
{"formula": "Mo2Se3S", "space_group": "P3m1", "property": "point defect", "of": {"defect": "V on Mo's site", "site": ["Mo", "1a", 0, 0, 0]}, "method": {"name": "r²SCAN+rVV10 supercell at one k-point, searched from several starting structures in PBEsol, corrected for its size, and set against HSE06's band edges", "program": "VASP 6.6.1, with our DFT code for the band edges and the permittivity, and pydefect 0.10.1 for the correction", "known_error": "Twenty-nine levels of Ti to Cu, nearly all in tetrahedral semiconductors, were 0.2 eV from measured ones on average, but both in gaps of over 3.5 eV were 0.8 too high; formation energies were 0.5 eV off for Schottky and Frenkel pairs, nearly all in halides, and a like calculation of neutral oxygen vacancies was 0.8 eV off."}, "notes": ["Charges from +1 to −1 were calculated, in a supercell of 54 atoms whose images lie 9.8 Å apart. There, at one mean-value k-point, away from Γ, VASP relaxed 13 defect structures with PBEsol, and then, with r²SCAN+rVV10, the best at each charge that the defect held. A relaxation stops, often at its first step in the second functional, once it is predicted to gain under 4 meV more in the first or 8 meV in the second, and that gain is counted. One that runs out of steps may have up to 50 meV left. The size correction (after Kumagai and Oba) uses a static permittivity of 6.6 to 16.1 by axis. Of two sites it is on the one that is lowest at a charge of +1, by 0.24 eV in PBEsol. Its other charges were started only there, and on another site its levels may differ.", "Where V has a partly filled d or f shell, its levels are less sure, since r²SCAN misplaces such a shell.", "Only the nearest neighbours are listed, so longer bonds may be left out."], "caution": "Some of these results are doubtful; see the notes after them.", "values": {"host_band_gap_eV": 1.22, "stable_charges": [0, -1], "transition_levels": [{"charges": "0/-1", "above_valence_band_eV": 0.09, "below_conduction_band_eV": 1.13, "kind": "shallow acceptor"}], "formation_energy_with_fermi_level_at_valence_band_top_eV": {"0": 0.44, "-1": 0.52}, "formation_energy_with_fermi_level_in_mid_gap_eV": -0.09, "growth_for_these_energies": {"favours_the_defect": "most", "chemical_potentials_from_elements_at_0_K_eV": {"V": -2.6, "Mo": -2.26}, "in_equilibrium_with": ["the phases into which the crystal would decompose, in its place", "elemental Se", "solid MoSe₂ from the Materials Project", "solid V₃S₄ from the Materials Project"]}}, "structure": {"cell": {"a": 3.271, "c": 12.923}, "sites": [["Mo", "1a", 0, 0, 0], ["Mo", "1b", "1/3", "2/3", 0.4902], ["Se", "1a", 0, 0, 0.361], ["Se", "1a", 0, 0, 0.6193], ["Se", "1b", "1/3", "2/3", 0.8699], ["S", "1b", "1/3", "2/3", 0.117]], "relaxed_in": "r²SCAN+rVV10", "starting_structure": "a calculated one from the Open Quantum Materials Database"}, "ground_state": {"method": "r²SCAN+rVV10", "program": "our DFT code", "energy_above_hull_meV_per_atom": 7, "magnetic_order": "none"}, "notes_on_the_results": {"notes": ["Aligned by the mean electrostatic potential, HSE06's valence-band top lies 0.23 eV below r²SCAN+rVV10's, and its conduction-band bottom 0.12 eV above r²SCAN+rVV10's, whose gap is 0.86 eV with the supercell's settings. Unless it is said below, a deep level stays put while those edges move, so its depth changes by that edge's shift.", "The level (0/−1) is shallow: no deeper state of its hole was found by a search that began in PBEsol, and a hydrogen-like model with a calculated band mass of 0.9 free-electron masses binds it by roughly 0.085 eV.", "At a charge of −1, it has 3 S at 2.37 Å and 3 Se at 2.48 Å, where Mo had 3 S at 2.42 Å and 3 Se at 2.53 Å.", "These energies put the crystal 7 meV per atom above its competing phases of other formulas, which is within the functional's error, so it is taken as level with them, which narrows the chemical potentials' range or fixes them.", "With the Fermi level at the valence-band top, the formation energy is 0.59 eV at a charge of +1. By these runs that charge is never stable, and in a larger cell the defect may not keep it.", "With the Fermi level less than 0.70 eV below the conduction-band bottom its energy is below zero, so it would form until it had pushed the Fermi level back.", "The remaining notes are on the crystal's structure and ground state.", "At its size, the gap in r²SCAN+rVV10 is typically 20 to 40% too narrow, by our tests, and can be under half the real one."]}, "run_times": {"this_property": ["Our DFT code, r²SCAN single point, 2 runs (6 atoms): 4 s (98 k-points) and 7 s (432 k-points) on 4 vCPUs (AMD EPYC).", "Our DFT code, r²SCAN single point with band energies, 3 runs (6 atoms, 225 k-points): from 5 s (bands at 12 k-points) to 13 s (bands at 123 k-points) on 4 vCPUs (AMD EPYC), summing to 27 s.", "Our DFT code, HSE06 single point with band energies (6 atoms, 144 k-points, bands at 2 k-points): 42 s on 16 vCPUs (AMD EPYC).", "Our DFT code, HSE06 single point (6 atoms, 144 k-points): 31 s on 16 vCPUs (AMD EPYC).", "Our DFT code, r²SCAN DFPT Γ-point phonons, permittivity and Born charges with their ground state (6 atoms, 225 k-points, 225-point k-mesh for the density and further k-points of its own for the field's response): 28 s on 16 vCPUs (AMD EPYC).", "pydefect, finite-size charge corrections, 12 runs: 2 to 3 s each on 4 vCPUs (AMD EPYC), summing to 27 s.", "Its runs, timed or not, include those on the perfect crystal, and any on an element, but not those behind its hull of competing phases."]}}